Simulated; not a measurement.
{"formula": "Sr2MnPt2", "space_group": "Immm", "property": "orbital make-up of the electronic states", "method": {"name": "r²SCAN, with Löwdin's projections of the states", "program": "our DFT code", "known_error": "In our tests on 61 crystals, our DFT code and VASP agreed within 0.05 eV on a centre and 1 point on a share nine times in ten, but another choice of orbitals often changes a share by 10 to 60% of itself, and typically moves a centre by 0.1 eV, or by 0.3 for an early metal's d and 0.7 for a metal's p."}, "notes": ["Our DFT code projects the states on free atoms' orbitals, made orthogonal by Löwdin's method, and our own script averages over energy, so counts and shares are approximate.", "A shell's centre is the mean energy of the middle 80% of its filled states, over all its element's atoms, and its marks are the means around their 10% and 90% points. Its count includes its share of the bonds, so a formally empty shell has one too.", "Energies are from the Fermi level, and states are counted down to −12 eV. A shell may have gaps between its marks, so its centre is a mean and needn't be a level. Weight in a distant band can pull a mark far out, and the centre too.", "Densities of states are of both spins, and are converged to about 5%, except beside narrow peaks and in dips. Those at the Fermi level are averaged over about 0.1 eV, so beside a steep edge they take in its tail.", "The rest of the states lies in shells that aren't named, such as most elements' outer s, or in no orbital, as between the atoms. Most metals' empty p shells aren't projected on, so their neighbours' counts and shares take in part of that weight.", "The empty d shell of Sr is projected on for the shares, and not for the counts.", "The d shell of Sr is wide enough to take in part of the neighbours' states, so its weight at the Fermi level can be too high.", "These states are calculated without spin–orbit coupling, which would split Pt 5d.", "The remaining notes are on the crystal's structure and ground state.", "r²SCAN can give a metal moments that are too large, or that the real one lacks, and can choose the wrong order."], "values": {"filled_shells": {"Mn 3d": {"electrons_per_atom": 5.4, "centre_eV": -3.54, "lower_mark_eV": -4.6, "upper_mark_eV": -1.7}, "Pt 5d": {"electrons_per_atom": 9.3, "centre_eV": -3.16, "lower_mark_eV": -4.4, "upper_mark_eV": -1.9}}, "states_at_the_fermi_level_per_eV_per_atom": 0.47, "mean_states_per_eV_per_atom_in_ranges_from_the_fermi_level": {"−1.5 to 0 eV": 0.4, "−0.3 to 0 eV": 0.48, "0 to 0.3 eV": 0.39, "0 to 1.5 eV": 0.75}, "shares_at_the_fermi_level_percent": {"Sr 4d": 35, "Mn 3d": 15, "Pt 5d": 11, "the rest": 38}, "states_at_the_fermi_level_per_eV_per_atom_of_its_element": {"Sr 4d": 0.42, "Mn 3d": 0.35, "Pt 5d": 0.13}}, "structure": {"cell": {"a": 4.373, "b": 5.784, "c": 9.485}, "sites": [["Sr", "4i", 0, 0, 0.3021], ["Mn", "2b", 0, 0.5, 0.5], ["Pt", "4g", 0, 0.2558, 0]], "relaxed_in": "r²SCAN", "starting_structure": "a calculated one from the Alexandria database"}, "ground_state": {"method": "r²SCAN", "program": "our DFT code", "energy_above_hull_meV_per_atom": 15, "magnetic_order": "antiferromagnetic"}, "notes_on_the_results": {"notes": ["Within 1.5 eV of the Fermi level the density of states, per eV and atom and averaged over about 0.1 eV, is highest (1.03) at +0.75 eV. Within 1.5 eV of the Fermi level it is lowest (0.34) at −0.95 eV."]}, "run_times": {"this_property": ["Our DFT code, r²SCAN single point with density of states, 2 runs (10 atoms, 7×7×7 k-mesh, 13×13×13 k-mesh for the density of states, spin-polarised): 2.2 to 4.9 min each on 16 vCPUs.", "Of these, the runs added for the analysis of the shells (methods run: r²SCAN) used 35 vCPU-minutes.", "Of these, the runs added for the analysis of the Fermi level (methods run: r²SCAN) used 78 vCPU-minutes.", "A calculation may also rest on runs that weren't added for it."]}}